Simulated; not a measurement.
{"formula": "VO", "space_group": "Pmmn", "property": "lattice thermal conductivity", "of": {"temperature_K": 600}, "method": {"name": "the phonons' Boltzmann equation with three-phonon, four-phonon and isotope scattering but none by spins, and wave-like tunnelling between branches, on forces from r²SCAN+U", "program": "The DFT code, phono3py 4.13 and FourPhonon 1.3, with our own scripts for the force constants", "known_error": "In our test of r²SCAN near 300 K on 44 crystals that are bonded in three dimensions, it lay typically 13% above single crystals' measured values and 50% above polycrystals', and one in ten was off by a factor of 2. None of those was a metal or a magnet, or held hydrogen."}, "notes": ["The conductivity is a mean over directions, for the perfect lattice as it is at 0 K, whether or not that survives to this temperature.", "The force constants were fitted to the forces in 48 randomly displaced supercells, with Born charges found by perturbation theory with PBEsol+U, on the crystal as relaxed in that, with a U of 2.4 eV on V.", "The forces are those of the antiferromagnetic state that was calculated, at 0 K. Heat that the spins carry is left out, and so is their scattering of phonons. That scattering would lower the lattice's part, above all where the spins are disordered. In our test at 300 K, MnF₂, MnO and MnTe, and NiO and Fe₂O₃ with a U, came out at 0.7 to 1.4 times their measured conductivities, but Cr₂O₃ at 3.4 times.", "The strongest bonds set the cubic forces' share, which says little of a loosely held atom.", "The carriers' medians are weighted by the heat that each mode carries, and that of the free path needn't be the product of the other two. These medians follow whichever modes still carry the heat, so more scattering can raise them.", "Branches are counted from the lowest at each wavevector.", "The phonons' mesh has 3,757 wavevectors, and a listed mode's share of the heat is that of all its equivalent wavevectors together. The modes nearest Γ also stand for the longer waves that the mesh misses, so their shares, and those of the lowest frequencies, depend on the mesh.", "Tunnelling between branches is in the conductivity, and is left out of the shares of the heat and of the medians.", "The grains' walls are taken to scatter every phonon. The values by axis within one grain have the bulk crystal's tunnelling.", "The heat capacity and the diffusivity too are the vibrations' alone.", "Wavevectors q are in the reciprocal axes of the conventional cell.", "The remaining notes are on the crystal's structure and ground state.", "A non-collinear magnetic order, of which none was calculated, may be lower.", "In our tests on oxides, the gap in r²SCAN with a U missed measured ones by 0.5 eV on average, and was about as often too wide as too narrow.", "r²SCAN+U can choose the wrong magnetic order, or give one to a crystal that really has none."], "caution": "The crystal's structure or ground state is in some doubt; see the notes after the results.", "values": {"conductivity_W_per_m_K": 27, "conductivity_by_axis_W_per_m_K": {"a": 31, "b": 26, "c": 23}, "isotopically_pure_conductivity_W_per_m_K": 27, "conductivity_in_100_nm_grains_W_per_m_K": 18, "conductivity_by_axis_within_one_100_nm_grain_W_per_m_K": {"a": 21, "b": 17, "c": 15}, "frequency_below_which_heat_is_carried_in_100_nm_grains_cm-1": {"50%": 164, "90%": 275}, "percent_of_heat_by_the_lowest_three_branches_in_100_nm_grains": 80, "lattice_thermal_diffusivity_mm2_per_s": 6.9, "isochoric_heat_capacity_MJ_per_m3_K": 3.88, "heat_carriers": {"median_free_path_nm": 30, "median_speed_km_per_s": 3.6, "median_lifetime_ps": 6.5, "percent_of_heat_capacity_that_carries_half_the_heat": 2.9}, "frequency_below_which_heat_is_carried_cm-1": {"50%": 136, "90%": 244}, "percent_of_heat_by_frequency_cm-1": {"0 to 50": 16, "50 to 100": 17, "100 to 150": 23, "150 to 200": 24, "200 to 250": 11, "250 to 300": 5, "over 300": 4}, "percent_of_heat_by_branch": {"1": 47, "2": 24, "3": 16, "4": 4, "5": 5, "6": 2, "7 to 12": 2}, "modes_that_carry_the_most_heat": [{"branch": 2, "at": "q = (1/17, 0, 1/17)", "equivalent_wavevectors": 4, "frequency_cm-1": 33, "speed_km_per_s": 3.7, "lifetime_ps": 230, "percent_of_heat": 2.1}, {"branch": 1, "at": "q = (1/17, 1/13, 1/17)", "equivalent_wavevectors": 8, "frequency_cm-1": 39, "speed_km_per_s": 3.6, "lifetime_ps": 130, "percent_of_heat": 1.9}, {"branch": 1, "at": "q = (1/17, 0, 1/17)", "equivalent_wavevectors": 4, "frequency_cm-1": 31, "speed_km_per_s": 3.5, "lifetime_ps": 220, "percent_of_heat": 1.8}, {"branch": 1, "at": "q = (0, 0, 1/17)", "equivalent_wavevectors": 2, "frequency_cm-1": 22, "speed_km_per_s": 3.3, "lifetime_ps": 380, "percent_of_heat": 1.8}, {"branch": 1, "at": "q = (1/17, 0, 0)", "equivalent_wavevectors": 2, "frequency_cm-1": 22, "speed_km_per_s": 3.5, "lifetime_ps": 320, "percent_of_heat": 1.5}, {"branch": 2, "at": "q = (0, 1/13, 0)", "equivalent_wavevectors": 2, "frequency_cm-1": 21, "speed_km_per_s": 3.5, "lifetime_ps": 330, "percent_of_heat": 1.5}, {"branch": 1, "at": "q = (0, 1/13, 0)", "equivalent_wavevectors": 2, "frequency_cm-1": 20, "speed_km_per_s": 3.4, "lifetime_ps": 330, "percent_of_heat": 1.4}, {"branch": 3, "at": "q = (1/17, 1/13, 0)", "equivalent_wavevectors": 4, "frequency_cm-1": 62, "speed_km_per_s": 7.1, "lifetime_ps": 38, "percent_of_heat": 1.2}], "heat_capacity_weighted_anharmonic_linewidth_percent_of_frequency": 1.5, "cubic_forces_at_classical_thermal_displacements_percent_of_harmonic": 23, "four_phonon_percent_of_heat_carrying_phonons_scattering": 12, "tunnelling_percent_of_conductivity": 1}, "structure": {"origin_choice": 2, "cell": {"a": 3.149, "b": 4.299, "c": 2.958}, "sites": [["V", "2a", 0.25, 0.25, 0.2146], ["O", "2b", 0.25, 0.75, 0.2818]], "relaxed_in": "r²SCAN+U (U = 1 eV on V)", "starting_structure": "a calculated one from the Materials Project"}, "ground_state": {"method": "r²SCAN+U", "program": "dft", "energy_above_hull_meV_per_atom": 0, "magnetic_order": "antiferromagnetic"}, "notes_on_the_results": {"notes": ["The conductivity would be 16% higher without four-phonon scattering, and 2% lower in the relaxation-time approximation.", "Our own correction for the longest sound waves, which phono3py's mesh samples poorly, gives 6% of the conductivity.", "By the fitted force constants, the lowest optical mode at Γ is 197 cm⁻¹, moving the atoms mostly along a, with 82% of its kinetic energy on V and 18% on O; and the lowest mode of the waves that double the cell, at q = (0, 1/2, 0), is 137 cm⁻¹, moving the atoms mostly along a, with 76% of its kinetic energy on V and 24% on O.", "A separate calculation of its harmonic spectrum, by frozen waves, found no imaginary mode at its own wavevectors.", "The remaining notes are on the crystal's structure and ground state.", "The crystal's relaxation began in space group C2/m with 4 atoms in the primitive cell, and ended within 0.03 Å of the higher symmetry of space group Pmmn.", "The lowest calculated mixture of competing phases rests on the fitted energy of V, with which that metal's compounds are usually off by 0.1 eV for each of its atoms, and seldom by over 0.3. Alloys and other metal-rich compounds of V are left out in r²SCAN+U, and one of them might lower the mixture."]}, "run_times": {"this_property": ["Drawing of randomly displaced supercells: 2 s on 4 vCPUs (AMD EPYC).", "r²SCAN+U single point, 48 runs (spin-polarised): from 12 s (48 atoms, 2×2×2 k-mesh) to 54 s (80 atoms, 12 k-points) on 16 vCPUs (AMD EPYC), summing to 20 min.", "r²SCAN+U single point, 4 runs (spin-polarised): from 23 s (48 atoms, 4 k-points) to 37 s (64 atoms, 3 k-points) on 4 vCPUs (AMD EPYC), summing to 2.0 min.", "PBEsol+U single point, 3 runs (spin-polarised): from 9 s (16 atoms, 60 k-points) to 18 s (16 atoms, 288 k-points) on 4 vCPUs (AMD EPYC), summing to 36 s.", "PBEsol+U relaxation (16 atoms, 60 k-points, spin-polarised, 8 steps): 18 s on 4 vCPUs (AMD EPYC).", "PBEsol+U single point with band energies, 3 runs (8 atoms, 490 k-points, spin-polarised): from 7 s (bands at 7 k-points) to 24 s (bands at 151 k-points) on 4 vCPUs (AMD EPYC), summing to 39 s.", "PBEsol+U DFPT permittivity and Born charges with their ground state (8 atoms, 200 k-points, 800-point k-mesh for the field's response in a reduced basis, 1,120-point k-mesh for the sum of the electric susceptibility, spin-polarised): 94 s on 16 vCPUs (AMD EPYC).", "phono3py and FourPhonon, phonon Boltzmann transport with three-phonon scattering and randomly sampled four-phonon processes, after a fit of force constants to given forces (4 atoms, 3,757 three-phonon q-points): 4.6 min on 16 vCPUs (AMD EPYC).", "Together these used 7.1 vCPU-hours."]}}